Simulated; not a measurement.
{"formula": "CaAgW2O8", "space_group": "P-1", "property": "effective masses", "method": {"name": "r²SCAN without spin–orbit coupling or phonons, as the bare bands' conductivity masses, averaged over each edge's carriers at 300 K", "program": "The DFT code and BoltzTraP2 26.3.1", "known_error": "We have no test on magnets or on bands as narrow as its electrons', whose masses depend strongly on the functional, and whose real carriers often hop as small polarons."}, "notes": ["A carrier's mass is the harmonic mean over directions.", "The distance to the next band is the least at one k-point, among the states within 0.1 eV of the edge.", "The moments are held in their order, which a real crystal may have lost at 300 K. Another order, even of nearly the same energy, can halve or double a heavy mass.", "The remaining notes are on the crystal's structure and ground state.", "r²SCAN can choose the wrong magnetic order, or give one to a crystal that really has none."], "caution": "Some of these results are doubtful; see the notes after them.", "values": {"electron_mass_mₑ": 3.3, "electron_masses_by_direction_mₑ": {"at 12° from c": 1.3, "at 9° from [1−10]": 10, "at 24° from [110]": 16}, "electron_density_of_states_mass_mₑ": 6.7, "effective_density_of_conduction_states_at_300_K_per_cm3": 4.3e+20, "distance_to_the_next_conduction_band_of_its_spin_eV": 2.49, "hole_mass_mₑ": 0.82, "hole_masses_by_direction_mₑ": {"at 7° from [10−1]": 0.33, "at 7° from [101]": 1.8, "at 2° from the normal to the ac plane": 10}, "hole_density_of_states_mass_mₑ": 1.6, "effective_density_of_valence_states_at_300_K_per_cm3": 5e+19, "distance_to_the_next_valence_band_of_its_spin_eV": 0.98}, "structure": {"cell": {"a": 4.986, "b": 5.954, "c": 6.209, "alpha": 66.36, "beta": 69.02, "gamma": 88.78}, "sites": [["Ag", "1a", 0, 0, 0], ["Ca", "1e", 0.5, 0.5, 0], ["W", "2i", 0.2513, 0.8191, 0.4911], ["O", "2i", 0.1355, 0.1863, 0.3121], ["O", "2i", 0.235, 0.7578, 0.234], ["O", "2i", 0.2951, 0.536, 0.7071], ["O", "2i", 0.356, -0.0016, 0.6944]], "relaxed_in": "r²SCAN", "starting_structure": "a calculated one from the Alexandria database"}, "ground_state": {"method": "r²SCAN", "program": "dft", "energy_above_hull_meV_per_atom": 32, "magnetic_order": "antiferromagnetic"}, "notes_on_the_results": {"notes": ["The gap of these bands, 0.41 eV, is well under HSE06's, 1.64, so their edges may be other states than the real ones, or have other shapes.", "The magnetic cell is twice as large as the crystal's primitive cell. That folds the bands, so the next band can be the same one, brought from another wavevector.", "The remaining notes are on the crystal's structure and ground state.", "Without a U, the gap in r²SCAN of a compound with moments on an open d shell can be several times too narrow."]}, "run_times": {"this_property": ["r²SCAN single point with band energies, 6 runs (24 atoms, 320 k-points, spin-polarised): from 53 s (bands at 1 k-point) to 1.8 min (bands at 320 k-points) on 16 vCPUs (AMD EPYC), summing to 8.6 min.", "BoltzTraP2, band interpolation and Boltzmann transport (24 atoms, 4 bands, 612 irreducible k-points): 7 s on 4 vCPUs (Intel Xeon).", "Together these used 2.3 vCPU-hours."]}}